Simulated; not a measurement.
{"formula": "BaSrBiSbO6", "space_group": "F-43m", "property": "refractive index and optical absorption", "method": {"name": "r²SCAN by independent particles, moved to HSE06's gap, without excitons, local fields, phonons or spin–orbit coupling", "program": "dft", "known_error": "In our tests on 54 crystals with direct gaps over 1.2 eV, it missed the refractive index measured below the gap by 3% on average, while Abbe numbers were about a quarter too high, and absorption near the edge was often only half the measured."}, "notes": ["The onsets share the error of HSE06's gap. In our tests on 56 compounds of Tl, Pb or Bi, HSE06 without spin–orbit coupling missed the measured gap by 0.5 eV on average, and was usually too wide.", "Coordinates of k are in the reciprocal axes of the conventional cell.", "The remaining notes are on the crystal's structure and ground state.", "With spin–orbit coupling a gap in r²SCAN is usually too narrow, so it needn't be nearer the real one than the gap without."], "caution": "Some of these results are doubtful; see the notes after them.", "values": {"refractive_index_at_long_wavelengths": 2.11, "electronic_permittivity": 4.47, "refractive_index_at_589_nm": 2.19, "abbe_number": 19, "onset_of_direct_absorption_at_1_per_μm_eV": 4.07, "onset_above_band_gap_eV": 1.33, "onset_of_direct_absorption_at_10_per_μm_eV": 4.07, "direct_absorption_at_589_nm_per_μm": 0, "efficiency_of_an_ideal_solar_cell_0.5_μm_thick_by_direct_absorption_percent": 0.0}, "structure": {"cell": {"a": 8.525}, "sites": [["Ba", "4a", 0, 0, 0], ["Sr", "4b", 0.5, 0.5, 0.5], ["Bi", "4c", 0.25, 0.25, 0.25], ["Sb", "4d", 0.75, 0.75, 0.75], ["O", "24g", 0.5174, 0.25, 0.25]], "relaxed_in": "r²SCAN", "starting_structure": "a calculated one from the Materials Project"}, "ground_state": {"method": "r²SCAN", "program": "dft", "energy_above_hull_meV_per_atom": 61, "magnetic_order": "none"}, "notes_on_the_results": {"notes": ["Every transition is moved up by 0.63 eV, which makes the least direct gap 4.07 eV, as in HSE06. The band gap in HSE06 is 2.75 eV, and without phonons nothing is absorbed between the two.", "The transition across r²SCAN's least direct gap, at a point near k = (0.64, 0.46, 0.4), is allowed: its Kane energy 2|p|²/m is 3.20 eV, as a mean over polarisations.", "Up to 11 eV, the mean ε₂, smoothed by 0.1 eV, has 5 peaks, of which the lowest in energy and the most prominent are 5.0 at 4.3 eV, 5.2 at 5.9 eV, 4.9 at 7.9 eV and 5.4 at 9.1 eV.", "Sunlight (AM1.5G) offers 3.5 mA/cm² above the band gap of 2.75 eV, of which a film 500 nm thick on a mirror, with no reflection at its front, absorbs 0.0 by direct transitions. With only the radiative loss of a perfect absorber with that gap, a film's efficiency would be 0.0%. With so indirect a gap a real film also absorbs with a phonon's help, as silicon does, and could be far more efficient.", "Spin–orbit coupling, which is left out, narrows the least direct gap by 0.28 eV, and may move the onsets by as much.", "The remaining notes are on the crystal's structure and ground state.", "Another structure of this formula, one from the Materials Project in space group P-1, lies 43 meV per atom below the crystal.", "Without spin–orbit coupling, a wide gap in r²SCAN of an oxide of Bi is typically within about 10% of the measured edge of absorption."]}, "run_times": {"this_property": ["HSE06 single point with band energies (10 atoms, 4×4×4 k-mesh, bands at 1 k-point): 18 s on 16 vCPUs (Intel Xeon).", "r²SCAN single point with independent-particle optics (10 atoms, 5×5×5 k-mesh, 86 bands, k·p interpolation between the k-points): 38 s on 4 vCPUs (Intel Xeon).", "r²SCAN single point with independent-particle optics (10 atoms, 5×5×5 k-mesh, 1 k-point for the optics, 27 empty bands): 15 s on 4 vCPUs (Intel Xeon).", "Together these used 8.3 vCPU-minutes."]}}